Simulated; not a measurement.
{"formula": "WMoSeS3", "space_group": "P3m1", "property": "relaxed structure and formation energy", "method": {"name": "r²SCAN+rVV10", "program": "our DFT code", "known_error": "On layered crystals in our tests, it missed measured formation enthalpies by 0.08 eV per atom and volumes by 1.9% on average. Its competing phases and elements may have used any of our builds. Put on one zero, their energies agreed within 0.13 meV per atom in nine of ten, but about one magnetic run in fifty ended in another state."}, "notes": ["The values with spin–orbit coupling rest on a further run, with no atom moved. All the others leave it out. In our tests on six compounds, our DFT code and VASP differed by 0.01 eV per atom on average in the coupling's effect on the formation energy.", "The hull is built from a list of measured and predicted phases of these elements, in the same method. Most of those were relaxed by a learned potential and then loosely by DFT, which in a few left the potential's cell as it was.", "In our tests the cohesive energies of 22 transition metals missed by 0.4 eV per atom on average, and a compound carries its elements' errors in proportion.", "A label such as W1 counts that element's sites, in the structure's order.", "The formation energy is relative to bcc W, bcc Mo, trigonal Se and orthorhombic S₈.", "With spin–orbit coupling a gap in r²SCAN+rVV10 is usually too narrow, so it needn't be nearer the real one than the gap without."], "caution": "Some of these results are doubtful; see the notes after them.", "structure": {"cell": {"a": 3.203, "c": 25.254}, "sites": [["W", "1a", 0, 0, 0], ["W", "1b", "1/3", "2/3", 0.2549], ["Mo", "1a", 0, 0, 0.5091], ["Mo", "1b", "1/3", "2/3", 0.7543], ["Se", "1a", 0, 0, 0.1876], ["Se", "1a", 0, 0, 0.3223], ["S", "1a", 0, 0, 0.693], ["S", "1a", 0, 0, 0.8155], ["S", "1b", "1/3", "2/3", 0.0614], ["S", "1b", "1/3", "2/3", 0.4478], ["S", "1b", "1/3", "2/3", 0.5703], ["S", "1b", "1/3", "2/3", 0.9386]], "relaxed_in": "r²SCAN+rVV10", "before_relaxation": {"source": "a calculated one from the Alexandria database", "space_group": "P3m1", "cell": {"a": 3.222, "c": 30.831}, "sites": [["W", "1a", 0, 0, 0], ["W", "1b", "1/3", "2/3", 0.2338], ["Mo", "1a", 0, 0, 0.4754], ["Mo", "1b", "1/3", "2/3", 0.7695], ["Se", "1a", 0, 0, 0.178], ["Se", "1a", 0, 0, 0.2897], ["S", "1a", 0, 0, 0.7191], ["S", "1a", 0, 0, 0.8199], ["S", "1b", "1/3", "2/3", 0.0506], ["S", "1b", "1/3", "2/3", 0.425], ["S", "1b", "1/3", "2/3", 0.5258], ["S", "1b", "1/3", "2/3", 0.9494]]}}, "values": {"formation_energy_eV_per_atom": -0.869, "energy_above_hull_meV_per_atom": 26, "cohesive_energy_eV_per_atom": 5.26, "band_gap_eV": 0.78, "gap_is_direct": false, "least_direct_gap_eV": 0.8, "density_g_per_cm3": 6.73, "volume_Å3_per_atom": 18.7, "magnetic_order": "none", "formation_energy_with_spin_orbit_eV_per_atom": -0.856, "band_gap_with_spin_orbit_eV": 0.57, "least_direct_gap_with_spin_orbit_eV": 0.57, "dimensions_of_bonding": 2, "is_polar": true, "nearest_neighbours_Å": {"Mo–S": 2.41, "W–S": 2.41, "W–Se": 2.51}, "neighbours": {"W1": "6 S at 2.41 Å and 6 W at 3.20 Å [WS₆ trigonal prism]", "W2": "6 Se at 2.51 Å and 6 W at 3.20 Å [WSe₆ trigonal prism]", "Mo1 and Mo2": "6 S at 2.41 Å and 6 Mo at 3.20 Å [MoS₆ trigonal prism]", "Se1 and Se2": "3 W at 2.51 Å", "S1, S2, S4 and S5": "3 Mo at 2.41 Å", "S3 and S6": "3 W at 2.41 Å"}, "lowest_mixture_of_other_formulas": [{"formula": "WS2", "space_group": "P6_3/mmc", "share_of_atoms": 0.5, "formation_energy_eV_per_atom": -0.916, "structure_is_from": "the Materials Project"}, {"formula": "Mo3Se4S2", "space_group": "Cmcm", "share_of_atoms": 0.375, "formation_energy_eV_per_atom": -0.834, "structure_is_from": "our own calculations"}, {"formula": "MoS2", "space_group": "P6_3/mmc", "share_of_atoms": 0.125, "formation_energy_eV_per_atom": -0.991, "structure_is_from": "the Materials Project"}], "energy_above_that_mixture_meV_per_atom": 26}, "notes_on_the_results": {"notes": ["DFT reaches this structure both by itself and after a learned potential has taken the relaxation's first steps. No distortion of lower symmetry was looked for, except any that an order of spins or orbitals brings, so the crystal may be unstable against one.", "The crystal's relaxation moved far from the starting structure.", "Through its 6 S, W1 shares edges with 6 W. Through its 6 Se, W2 shares edges with 6 W. Through its 6 S, each Mo shares edges with 6 Mo.", "The strongest bonds, judged by their lengths, form layers, and the shortest contact between those is S–S at 3.61 Å.", "No moments survive from a start with parallel spins.", "The band gap is indirect, from Γ to K. The least direct gap lies at K.", "At its size, the gap in r²SCAN+rVV10 is typically 20 to 40% too narrow, by our tests, and can be under half the real one."]}, "run_times": {"relaxation_and_ground_state": ["The learned potential PET-MAD, first guess at the structure, which DFT may not use (12 atoms): 13 s on 4 vCPUs (AMD EPYC).", "Our DFT code, r²SCAN+rVV10 single point, 3 runs (12 atoms): from 8 s (64 k-points) to 15 s (49 k-points, spin-polarised) on 4 vCPUs (AMD EPYC), summing to 38 s.", "Our DFT code, r²SCAN+rVV10 relaxation, 4 runs (12 atoms): from 9 s (49 k-points, 2 steps) to 26 s (36 k-points, 8 steps) on 4 vCPUs (AMD EPYC), summing to 63 s.", "Our DFT code, r²SCAN+rVV10 relaxation (12 atoms, 225 k-points, 2 steps): 12 s on 16 vCPUs (AMD EPYC).", "Our DFT code, r²SCAN+rVV10 single point with band energies (12 atoms, 144 k-points, bands at 122 k-points): 16 s on 16 vCPUs (AMD EPYC).", "Our DFT code, r²SCAN+rVV10 single point with band energies (12 atoms, 144 k-points, bands at 17 k-points): 16 s on 4 vCPUs (AMD EPYC).", "Our DFT code, r²SCAN+rVV10+SOC single point with band energies, 2 runs (12 atoms, 64 k-points): 10 s (bands at 9 k-points) and 13 s (with a search for the band edges over many further k-points) on 16 vCPUs (AMD EPYC).", "Together these used 22 vCPU-minutes."]}}